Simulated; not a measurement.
{"formula": "Sb2TeSe2", "space_group": "R3m", "property": "vacancy", "of": {"defect": "Sb vacancy", "site": ["Sb", "3a", 0, 0, 0.2097], "charge": 0}, "method": {"name": "r²SCAN+rVV10 supercell, relaxed in a fixed cell", "program": "dft", "known_error": "In 25 pure metals the vacancy's energy was 0.3 eV from the measured one on average and up to 1.1 eV off, and five vacancies other than O's in compounds with a gap were 0.2 to 1.1 eV too low; no alloy or metallic compound was checked, and of magnetic compounds only two oxides, whose O vacancies were 0.3 and 0.9 eV too high."}, "notes": ["It is in a supercell of 60 atoms that repeats every 12.3 Å.", "In the compound the chemical potential of Sb is at most its element's, and wherever it is lower, the vacancy costs less by as much.", "A hybrid might put the form with bonded anions lowest, since a functional without exact exchange favours holes that are spread out. HSE with 34.5% exact exchange and spin–orbit coupling puts the Te–Te pair of CdTe's Cd vacancy 0.52 eV under the tetrahedral form (Kavanagh et al., arXiv:2103.00984).", "This functional tends to spread holes that may really be localised, with a distortion and a deep level, and no starting structure was made to localise a single one.", "Only the neutral defect was calculated, though in a crystal with a gap a charged one may cost less.", "An element's sites are numbered in the order in which the structure lists them.", "The values leave out spin–orbit coupling.", "The remaining notes are on the crystal's structure and ground state.", "The ground state's two gaps alone don't show whether spin–orbit coupling has inverted the bands.", "Without spin–orbit coupling, a narrow gap in r²SCAN+rVV10 of a compound of Sb, Te, Hg or Tl can be too wide as well as too narrow.", "With spin–orbit coupling a gap in r²SCAN+rVV10 is usually too narrow, unless the bands are inverted, so it needn't be nearer the real one than the gap without."], "caution": "Some of these results are doubtful; see the notes after them.", "structure": {"cell": {"a": 4.116, "c": 29.679}, "sites": [["Sb", "3a", 0, 0, 0], ["Sb", "3a", 0, 0, 0.2097], ["Te", "3a", 0, 0, 0.3928], ["Se", "3a", 0, 0, 0.6041], ["Se", "3a", 0, 0, 0.8258]], "relaxed_in": "r²SCAN+rVV10", "starting_structure": "a calculated one from the Materials Project"}, "values": {"formation_energy_with_its_atom_put_in_its_element_eV": 1.25, "the_same_with_no_atom_moved_eV": 2.05, "element_as": "rhombohedral Sb (space group R-3m)", "change_of_net_moment_muB": null}, "ground_state": {"method": "r²SCAN+rVV10", "program": "dft", "energy_above_hull_meV_per_atom": 9, "magnetic_order": "none"}, "notes_on_the_results": {"notes": ["Of the sites that DFT relaxed, the cheapest is Sb2.", "Relaxing moves the nearest atoms: 6 Se by 0.07 Å outwards on average.", "It has no moment in this cell, where both spins share an odd number of electrons equally, though a lone vacancy would have at least one unpaired. The crystal's gap in r²SCAN+rVV10 is 0.55 eV, and the vacancy leaves 3.0 holes in the valence band or near it. Electrons or holes crowd the band of so small a cell, and an estimate of that, 0.44 eV, has been taken off the energy. Even so, the vacancy's energy can lie 0.5 eV from a lone one's.", "A learned potential (PET-OMat) gave DFT its first guesses, and found no other low minimum by pushing the atoms around this vacancy. Six further starting structures for DFT had a new bond between two of the vacancy's anions. Those gave no clearly lower form. Also relaxed: Sb1 from its first guess, 0.16 eV higher (its largest move is Sb's 0.16 Å); Sb2 from a starting structure with bonded anions, 0.67 eV higher (its largest move is Se's 1.26 Å and its shortest new contact is Se–Se at 2.39 Å); Sb1 from a starting structure with bonded anions, 0.72 eV higher (its largest move is Se's 1.20 Å and its shortest new contact is Se–Te at 2.60 Å).", "The remaining notes are on the crystal's structure and ground state.", "Learned potentials relaxed some other structures of this formula and put them higher, and DFT didn't calculate them, so one may still be lower."]}, "run_times": {"this_property": ["The learned potential PET-OMat, relaxations of a supercell with a vacancy (59 atoms, 2 defect positions): 29 s on 16 vCPUs (Intel Xeon).", "r²SCAN+rVV10 relaxation in a fixed cell, 9 runs (8 k-points): from 78 s (60 atoms, 7 steps) to 2.8 min (59 atoms, 9 steps) on 16 vCPUs (AMD EPYC), summing to 18 min.", "r²SCAN+rVV10 single point, 19 runs (59 atoms): from 51 s (8 k-points) to 1.9 min (8 k-points, spin-polarised) on 16 vCPUs (AMD EPYC), summing to 29 min.", "r²SCAN+rVV10 single point, 2 runs (5 atoms): 12 s (96 k-points) and 25 s (324 k-points) on 4 vCPUs (AMD EPYC).", "Together these used 13 vCPU-hours.", "Its runs, timed or not, include those on the perfect crystal, but not any shared ones behind its element's energy."]}}